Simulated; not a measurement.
{"formula": "Sc2Rh3In2", "space_group": "R-3m", "property": "Bader charges", "method": {"name": "r²SCAN, with Bader's analysis of the density", "program": "our DFT code", "known_error": "In our tests on over 100 crystals, our DFT code's and VASP's mean charges of an element differed by 0.01 e in the median, and by about 0.3 e at most, in perchlorates, where our DFT code's match a calculation with all the electrons."}, "notes": ["Sites are numbered by element in the order of the structure's list, and are given only where an element's atoms differ by 0.05 e or more.", "A Bader charge is not an oxidation state: in a salt it's usually smaller, and in an alloy it also counts how the atoms share the space.", "Our own script averages the atoms' charges, and gives any maximum of the density on a bond between two like atoms of a non-metal or metalloid to those atoms.", "Electrons between the atoms, as in an electride, count as an atom's unless the density has a maximum there."], "values": {"mean_charges_e": {"Sc": 1.57, "Rh": -1.24, "In": 0.3}, "charges_of_unlike_sites_e": {"Rh1": -1.07, "Rh2": -1.33}, "mean_basin_volumes_Å3": {"Sc": 10.5, "Rh": 21.9, "In": 20.6}}, "structure": {"cell": {"a": 4.515, "c": 21.713}, "sites": [["Sc", "6c", 0, 0, 0.3803], ["Rh", "3a", 0, 0, 0], ["Rh", "6c", 0, 0, 0.255], ["In", "6c", 0, 0, 0.1283]], "relaxed_in": "r²SCAN", "starting_structure": "a calculated one from the Alexandria database"}, "ground_state": {"method": "r²SCAN", "program": "our DFT code", "energy_above_hull_meV_per_atom": 67, "magnetic_order": "none"}, "run_times": {"this_property": ["Our DFT code, r²SCAN single point with Bader charges (7 atoms, 864 k-points): 15 s on 4 vCPUs (AMD EPYC)."]}}